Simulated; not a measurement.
{"formula": "ZrNiBi", "space_group": "F-43m", "property": "phonon spectrum", "method": {"name": "harmonic phonons by finite displacements in r²SCAN", "program": "The DFT code for the forces and phonopy 4.13 for the interpolation, with our own scripts for the force constants and sums", "known_error": "In our tests on crystals that r²SCAN makes metals without moments, the entropy at 298 K was typically 2% from the measured one and at worst 13% too low (13 crystals), the highest optical frequency at Γ, without any longitudinal shift, typically 4% and at worst 14% (14), and the zone's boundary wasn't tested."}, "notes": ["The force constants are from frozen waves at 6 distinct wavevectors, on a superlattice that is at least 12 Å across.", "The electrons are smeared by 0.15 eV, which weakens any anomaly that comes from the Fermi surface.", "The sums over the modes are given whether or not the crystal survives to each temperature, and leave out anharmonicity, thermal expansion and the electrons' part.", "The k-points can move a metal's low modes far: in our tests a denser mesh raised one by half in one metal, and made a large imaginary one real in another.", "An instability that the Fermi surface causes between the calculated wavevectors could be missed, as could a weak one to a uniform strain.", "The Debye temperature is that of a Debye spectrum with the same mean frequency, and can lie far from the usual one, which rests on the sound waves.", "The dispersion's lines are in the reciprocal axes of the conventional cell, and run from Γ up to the wave that doubles the primitive cell. A point with * is interpolated, which is least sure for the lowest branches, and can make a real mode imaginary.", "The vibrations are calculated without spin–orbit coupling, which can shift them with such heavy atoms.", "The remaining notes are on the crystal's structure and ground state.", "A real form can lie above another if it is made at high pressure or temperature. DFT can also misrank two forms, as r²SCAN puts rutile above anatase, and hcp Co above bcc."], "values": {"has_imaginary_modes": false, "highest_frequency_cm-1": 194, "optical_frequencies_at_gamma_cm-1": [157, 157, 157, 187, 187, 187], "frequencies_at_zone_boundary_cm-1": {"X": [53, 65, 65, 134, 134, 156, 176, 194, 194], "L": [85, 85, 85, 119, 119, 126, 155, 184, 184]}, "dispersion_cm-1": {"(ζ, 0, 0)": {"ζ = 0": [0, 0, 0, 157, 157, 157, 187, 187, 187], "ζ = 1/4*": [26, 26, 58, 148, 153, 153, 180, 190, 190], "ζ = 1/2": [47, 47, 100, 126, 145, 145, 171, 193, 193], "ζ = 3/4*": [60, 60, 72, 138, 138, 150, 170, 194, 194], "ζ = 1": [53, 65, 65, 134, 134, 156, 176, 194, 194]}, "(ζ, ζ, 0)": {"ζ = 0": [0, 0, 0, 157, 157, 157, 187, 187, 187], "ζ = 1/4*": [35, 47, 72, 141, 147, 148, 180, 186, 191], "ζ = 1/2": [56, 83, 97, 116, 122, 141, 173, 183, 189], "ζ = 3/4*": [58, 72, 78, 113, 125, 162, 176, 186, 187], "ζ = 1": [53, 65, 65, 134, 134, 156, 176, 194, 194]}, "(ζ, ζ, ζ)": {"ζ = 0": [0, 0, 0, 157, 157, 157, 187, 187, 187], "ζ = 1/8*": [28, 28, 44, 150, 154, 154, 185, 188, 188], "ζ = 1/4*": [52, 52, 82, 131, 144, 144, 176, 187, 187], "ζ = 3/8*": [73, 73, 97, 117, 130, 130, 164, 185, 185], "ζ = 1/2": [85, 85, 85, 119, 119, 126, 155, 184, 184]}}, "density_of_states": {"bin_width_cm-1": 10, "percent_of_modes": [0, 0, 0, 1, 2, 5, 10, 6, 6, 3, 2, 7, 7, 7, 5, 4, 5, 8, 17, 6]}, "mean_frequency_cm-1": 129, "mean_frequency_by_element_cm-1": {"Zr": 137, "Ni": 150, "Bi": 98}, "debye_temperature_of_the_mean_frequency_K": 247, "widest_gap_cm-1": 6, "branch_groups": [{"branches": 3, "range_cm-1": [0, 102], "kinetic_energy_percent": {"Bi": 68, "Zr": 21, "Ni": 11}}, {"branches": 6, "range_cm-1": [108, 194], "kinetic_energy_percent": {"Ni": 45, "Zr": 39, "Bi": 16}}], "zero_point_energy_meV_per_atom": 23.9, "vibrational_free_energy_meV_per_atom": {"50 K": 23, "100 K": 18, "200 K": -6, "298 K": -42, "600 K": -195, "1000 K": -458}, "vibrational_entropy_J_per_K_mol_atoms": {"50 K": 5.2, "100 K": 15.3, "200 K": 30.0, "298 K": 39.4, "600 K": 56.5, "1000 K": 69.2}, "isochoric_heat_capacity_J_per_K_mol_atoms": {"50 K": 10.0, "100 K": 18.6, "200 K": 23.0, "298 K": 24.1, "600 K": 24.7, "1000 K": 24.9}, "isochoric_specific_heat_at_298_K_J_per_g_K": 0.201, "mean_on_site_force_constant_N_per_m": {"Zr": 112, "Ni": 83, "Bi": 143}, "rms_displacement_along_one_axis_at_298_K_Å": {"Zr": 0.087, "Ni": 0.092, "Bi": 0.08}, "rms_displacement_along_one_axis_at_0_K_Å": {"Zr": 0.04, "Ni": 0.046, "Bi": 0.031}}, "structure": {"cell": {"a": 6.24}, "sites": [["Zr", "4a", 0, 0, 0], ["Ni", "4c", 0.25, 0.25, 0.25], ["Bi", "4b", 0.5, 0.5, 0.5]], "relaxed_in": "r²SCAN", "starting_structure": "a calculated one from the Materials Project"}, "ground_state": {"method": "r²SCAN", "program": "dft", "energy_above_hull_meV_per_atom": 88, "magnetic_order": "none"}, "notes_on_the_results": {"notes": ["The zone's boundary is listed only where a wave doubles the cell. The softest mode there has 64% of its kinetic energy on Bi and 36% on Zr, and moves the atoms mostly along the wavevector. Zr moves furthest.", "The remaining notes are on the crystal's structure and ground state.", "Another structure of this formula, one from Alexandria in space group Pmma, lies 43 meV per atom below the crystal."]}, "run_times": {"this_property": ["r²SCAN single point (3 atoms, 3,456 k-points): 14 s on 4 vCPUs (AMD EPYC).", "r²SCAN single point, 14 runs: from 20 s (3 atoms, 3,456 k-points) to 1.9 min (12 atoms, 864 k-points) on 16 vCPUs, summing to 15 min.", "phonopy, phonon spectrum and thermal properties from given force constants (3 atoms): 1 s on 4 vCPUs (Intel Xeon).", "phonopy, phonon density of states from given force constants (3 atoms): 1 s on 4 vCPUs (Intel Xeon).", "phonopy, phonon dispersion from given force constants (3 atoms): 1 s on 4 vCPUs (Intel Xeon).", "Together these used 4.0 vCPU-hours."]}}